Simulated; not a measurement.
{"formula": "NaNiRuF6", "space_group": "C2/m", "property": "band gap", "method": {"name": "HSE06, without phonons or spin–orbit coupling", "program": "dft", "known_error": "In our tests on 44 magnetic insulators of 3d metals, HSE06 missed the measured gap, mostly an edge of absorption, by 0.7 eV on average, and was usually too wide."}, "notes": ["The least direct gap is taken within one spin.", "Excitations within a partly filled d shell can absorb light far below this gap.", "An atomic sphere holds only a third to three quarters of a 4d or 5d ion's spin.", "Coordinates of k are in the reciprocal axes of the conventional cell.", "The remaining notes are on the crystal's structure and ground state.", "r²SCAN+U can choose the wrong magnetic order, or give one to a crystal that really has none."], "caution": "The crystal's structure or ground state is in some doubt; see the notes after the results.", "structure": {"cell": {"a": 12.64, "b": 7.442, "c": 7.292, "beta": 124.57}, "sites": [["Na", "4i", 0.2801, 0, 0.3901], ["Ni", "2a", 0, 0, 0], ["Ni", "2c", 0, 0, 0.5], ["Ru", "4e", 0.25, 0.25, 0], ["F", "4i", 0.0727, 0, 0.3211], ["F", "4i", 0.3256, 0, 0.1069], ["F", "8j", 0.1267, 0.1981, 0.6798], ["F", "8j", 0.1319, 0.1913, 0.0873]], "relaxed_in": "r²SCAN+U (U = 2.4 eV on Ni)", "starting_structure": "a calculated one from the Alexandria database"}, "values": {"band_gap_eV": 2.52, "gap_type": "indirect, but nearly direct", "valence_top_at": "zone-boundary point k = (0, 0, 0.5)", "conduction_bottom_at": "Γ", "least_direct_gap_eV": 2.53, "least_direct_gap_at": "zone-boundary point k = (1, 0, 0)", "sizes_of_the_largest_moments_within_atomic_spheres_μB": {"Ni": 1.76, "Ru": 0.65}}, "ground_state": {"method": "r²SCAN+U", "program": "dft", "energy_above_hull_meV_per_atom": 108, "band_gap_eV": 0.65, "magnetic_order": "ferrimagnetic"}, "notes_on_the_results": {"notes": ["Both edges belong to the minority spin.", "The remaining notes are on the crystal's structure and ground state.", "The crystal's relaxation moved far from the starting structure.", "The crystal's relaxation began in space group Imma with 18 atoms in the primitive cell, and didn't keep that symmetry.", "The ground state leaves out spin–orbit coupling, which is strong on Ru, and can change or remove the moments, and with them the order and any gap."]}, "run_times": {"this_property": ["HSE06 single point with band energies (18 atoms, 3×3×3 k-mesh, bands at 7 k-points, spin-polarised): 89 s on 16 vCPUs (Intel Xeon)."]}}